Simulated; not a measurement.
{"formula": "Co2NiP", "space_group": "I-4", "property": "magnetic ground state among collinear orders", "method": {"name": "r²SCAN", "program": "dft", "known_error": "On metals of V to Ni other than oxides and halides in our tests, it told rightly whether a magnet has a net moment or is an antiferromagnet in 82 of 96, made strong magnets' net moments 14% too large on average, and gave moments to 13 of 22 that have no magnetic order. Its competing phases and elements may have used any of our builds. Put on one zero, their energies agreed within 0.13 meV per atom in nine of ten, but about one magnetic run in fifty ended in another state."}, "notes": ["The moments are spins alone, and a site's is that within a sphere whose radius is about 0.4 of its atom's shortest bond.", "A label such as Co1 counts that element's sites, in the structure's order.", "Moments that are too large can reverse the polarisation's sign, as they do in iron.", "r²SCAN puts the magnetic metals Cr, Fe and Co too low in energy beside many of their compounds, so one that has been made can seem unstable, most of all where that element is among its competing phases.", "In our tests r²SCAN made most magnetic metals' net moments too large, a few by over half. A weak moment can be several times too large, and even a large one may not be real."], "caution": "Some of these results are doubtful; see the notes after them.", "values": {"magnetic_order": "ferrimagnetic", "kind_of_order_is_decided_in_this_method": false, "net_moment_μB_per_formula_unit": 1.12, "magnetisation_T": 0.31, "site_moments_μB": {"Co1": -0.74, "Co2": 1.79, "Ni": 0.11}, "spin_polarisation_at_fermi_level_percent": -18, "list_of_orders": [{"order": "the ground state's order (spins opposed in none of the Co2–Co2 pairs at 2.29 Å, none of the Co1–Co1 pairs at 2.61 Å, none of the Co2–Co2 pairs at 2.63 Å and all of the Co1–Co2 pairs at 2.72 Å)", "energy_meV_per_magnetic_atom": -2.3}, {"order": "parallel spins", "energy_meV_per_magnetic_atom": 0}, {"order": "spins opposed in none of the Co2–Co2 pairs at 2.29 Å, none of the Co1–Co1 pairs at 2.61 Å, none of the Co2–Co2 pairs at 2.63 Å and 1/4 of the Co1–Co2 pairs at 2.72 Å", "energy_meV_per_magnetic_atom": 8.6}, {"order": "spins opposed in all of the Co2–Co2 pairs at 2.29 Å, none of the Co1–Co1 pairs at 2.61 Å, half of the Co2–Co2 pairs at 2.63 Å and half of the Co1–Co2 pairs at 2.72 Å", "energy_meV_per_magnetic_atom": 85}]}, "structure": {"cell": {"a": 8.938, "c": 4.273}, "sites": [["Co", "8g", 0.0338, 0.1326, 0.226], ["Co", "8g", 0.0754, 0.6029, 0.0058], ["Ni", "8g", 0.1668, 0.7195, 0.4976], ["P", "8g", 0.0508, 0.2069, 0.736]], "relaxed_in": "r²SCAN", "starting_structure": "a guess, made by putting other elements into another crystal's structure, and relaxing or resizing it with learned potentials"}, "ground_state": {"method": "r²SCAN", "program": "dft", "energy_above_hull_meV_per_atom": 76}, "notes_on_the_results": {"notes": ["By their coarse meshes of k-points, the list's energies can be several meV off.", "The polarisation is averaged over about 0.1 eV, and is negative since it favours the minority spin.", "The magnetic order is undecided, since the lowest states are too close to rank with confidence. One of them has a net moment of 2.6 μB per formula unit, and the values are for another. Spins are parallel out to 2.64 Å, and opposed in all of the Co1–Co2 pairs at 2.73 Å and in none of the Co1–Co1 pairs at 2.91 Å.", "This is the lowest state found from 46 collinear starts. The list's distances and energies, per Co, are from rougher runs with fewer k-points, on the structure relaxed from parallel spins. With the two compared states relaxed and with the full k-points, this state lies 3.2 meV per Co below parallel spins. The list leaves out further states, from +14.5 up."]}}